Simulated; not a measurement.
{"formula": "Rb6VP4", "space_group": "P6_3mc", "property": "magnetic ground state among collinear orders", "method": {"name": "r²SCAN+rVV10", "program": "dft", "known_error": "On metals of V to Ni other than oxides and halides in our tests, it told rightly whether a magnet has a net moment or is an antiferromagnet in 82 of 96, made strong magnets' net moments 14% too large on average, and gave moments to 13 of 22 that have no magnetic order. Its competing phases and elements may have used any of our builds. Put on one zero, their energies agreed within 0.13 meV per atom in nine of ten, but about one magnetic run in fifty ended in another state."}, "notes": ["The moments are spins alone, and a site's is that within a sphere whose radius is about 0.4 of its atom's shortest bond.", "A label such as P1 counts that element's sites, in the structure's order.", "r²SCAN+rVV10 can give a metal moments that are too large, or that the real one lacks, and can choose the wrong order."], "caution": "Some of these results are doubtful; see the notes after them.", "structure": {"cell": {"a": 10.269, "c": 8.292}, "sites": [["Rb", "6c", 0.1445, 0.8555, 0], ["Rb", "6c", 0.4666, 0.5334, 0.3131], ["V", "2b", "1/3", "2/3", 0.7081], ["P", "2b", "1/3", "2/3", 0.9809], ["P", "6c", 0.211, 0.789, 0.6206]], "relaxed_in": "r²SCAN+rVV10", "starting_structure": "a calculated one from the Alexandria database"}, "values": {"magnetic_order": "ferromagnetic", "kind_of_order_is_decided_in_this_method": true, "net_moment_μB_per_formula_unit": 1.0, "magnetisation_T": 0.031, "site_moments_μB": {"V": -0.23, "P1": 0.1, "P2": 0.13}, "spin_polarisation_at_fermi_level_percent": -100, "whole_band_gap_of_the_insulating_spin_eV": 0.98, "list_of_orders": [{"order": "parallel spins", "energy_meV_per_magnetic_atom": 0}, {"order": "spins opposed in 1/3 of the V–V pairs at 7.23 Å", "energy_meV_per_magnetic_atom": 6.3}, {"order": "spins opposed in half of the V–V pairs at 7.23 Å", "energy_meV_per_magnetic_atom": 8.8}, {"order": "spins opposed in 2/3 of the V–V pairs at 7.23 Å", "energy_meV_per_magnetic_atom": 12.3}, {"order": "spins opposed in all of the V–V pairs at 7.23 Å", "energy_meV_per_magnetic_atom": 15.8}]}, "ground_state": {"method": "r²SCAN+rVV10", "program": "dft", "energy_above_hull_meV_per_atom": 8}, "notes_on_the_results": {"notes": ["By their coarse meshes of k-points, the list's energies can be several meV off.", "The polarisation is averaged over about 0.1 eV, and is negative since it favours the minority spin.", "This is the lowest state found from six collinear starts. The list's distances and energies, per V, are from rougher runs with fewer k-points, on the structure relaxed from parallel spins. With the full k-points, and relaxed only where that promised a gain, the best other state lies 6.3 meV per V higher. Most of the moment lies outside the spheres of the atoms that count as magnetic, so these energies aren't couplings between those atoms' spins. The list leaves out the state without moments, which lies at +48.", "The ground state's Fermi level lies about 0.3 eV below a gap of about 0.5 eV, with 2 holes between them for every 22 atoms. It is a half-metal, with its gap in the majority spin."]}}